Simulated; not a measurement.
{"formula": "YAgOSe", "space_group": "P4/nmm", "property": "refractive index and optical absorption", "method": {"name": "r²SCAN by independent particles, moved to HSE06's gap, without excitons, local fields, phonons or spin–orbit coupling", "program": "dft", "known_error": "In our tests on 54 crystals with direct gaps over 1.2 eV, it missed the refractive index measured below the gap by 3% on average, while Abbe numbers were about a quarter too high, and absorption near the edge was often only half the measured."}, "notes": ["The onsets share the error of HSE06's gap. In our tests on 80 compounds of Cu or Ag, HSE06 missed the measured gap by 0.35 eV on average, and was usually too narrow.", "The remaining notes are on the crystal's structure and ground state.", "r²SCAN puts Cu's and Ag's filled d levels too high, so such a compound's gap is typically 0.6 to 1.1 eV too narrow, and can close."], "caution": "Some of these results are doubtful; see the notes after them.", "structure": {"origin_choice": 2, "cell": {"a": 3.94, "c": 9.43}, "sites": [["Ag", "2a", 0.75, 0.25, 0], ["Y", "2c", 0.25, 0.25, 0.3845], ["O", "2b", 0.75, 0.25, 0.5], ["Se", "2c", 0.25, 0.25, 0.7909]], "relaxed_in": "r²SCAN", "starting_structure": "a calculated one from the Open Quantum Materials Database"}, "values": {"refractive_index_at_long_wavelengths": 2.59, "electronic_permittivity": 6.7, "refractive_index_at_589_nm": 2.87, "refractive_index_at_589_nm_by_polarisation": {"across c": 2.89, "along c": 2.83}, "birefringence_at_long_wavelengths": 0.045, "birefringence_at_589_nm": 0.061, "abbe_number": null, "onset_of_direct_absorption_at_1_per_μm_eV": 2.05, "onset_above_band_gap_eV": 0.04, "onset_of_direct_absorption_at_10_per_μm_eV": 2.97, "direct_absorption_at_589_nm_per_μm": 1.6, "efficiency_of_an_ideal_solar_cell_0.5_μm_thick_by_direct_absorption_percent": 20.6}, "ground_state": {"method": "r²SCAN", "program": "dft", "energy_above_hull_meV_per_atom": 25, "magnetic_order": "none"}, "notes_on_the_results": {"notes": ["Every transition is moved up by 0.47 eV, which makes the least direct gap 2.01 eV, as in HSE06. That is also its band gap.", "The transition across r²SCAN's least direct gap, at Γ, is allowed: its Kane energy 2|p|²/m is 3.08 eV, as a mean over polarisations (4.6 across c and 0.00 along c). That is summed over the 2 transitions within about 0.03 eV of the lowest.", "Some polarisation reaches 1 per μm at 2.03 eV, and at 2.76 eV all of them do, a spread of 0.73 eV. By axis, it is first reached at 2.03 eV across c and 2.76 eV along c.", "Up to 9 eV, the mean ε₂, smoothed, has peaks of 2.8 at 3.2 eV, 10 at 5.1 eV, 8.1 at 5.8 eV and 7.7 at 7.1 eV.", "Light of 589 nm lies above the direct gap, so the index there is the real part of a complex one, which we haven't tested and which can change fast with the wavelength. The mean index rises by 0.1527 from 656 to 486 nm, for an Abbe number of 12.2, which doesn't count, since the crystal absorbs at or near those wavelengths.", "Sunlight (AM1.5G) offers 14.4 mA/cm² above the band gap of 2.01 eV, of which a film 500 nm thick on a mirror, with no reflection at its front, absorbs 13.1. With only the radiative loss of a perfect absorber with that gap, a film's efficiency would be 20.6%.", "Spin–orbit coupling, which is left out, narrows the band gap by 0.10 eV, and may move the onsets by as much."]}, "run_times": {"this_property": ["HSE06 single point (8 atoms, 64 k-points): 11 s on 16 vCPUs (AMD EPYC).", "r²SCAN single point with independent-particle optics, 2 runs (8 atoms, 100 k-points): 9 s (1 k-point for the optics, 24 empty bands) and 89 s (40 empty bands) on 4 vCPUs (AMD EPYC).", "Together these used 9.5 vCPU-minutes."]}}